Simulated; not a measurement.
{"formula": "ZnAs", "space_group": "Pbca", "property": "elastic stiffness", "method": {"name": "r²SCAN, from the stresses under strains of about 1% with the atoms relaxed, at 0 K", "program": "dft", "known_error": "In our tests of r²SCAN on semiconductors and insulators without moments, the bulk modulus was typically 6% from the measured one (167 crystals), and the shear modulus 4%, mostly too high (57)."}, "notes": ["The constants are the independent ones, in Voigt's notation, with x along a and y in the plane of a and b.", "The first three moduli are a polycrystal's, as Hill's means of Reuss's and Voigt's bounds, and they give the sound speeds and the Debye temperature. The hydrostatic bulk modulus is a single crystal's, in the limit of zero pressure. The minimum conductivity is Cahill's estimate of what vibrations alone would carry in the same solid fully disordered, at high temperature, and isn't the crystal's.", "An elastically stable crystal can still have unstable vibrations."], "structure": {"cell": {"a": 5.676, "b": 7.24, "c": 7.563}, "sites": [["Zn", "8c", 0.0361, 0.1149, 0.1333], ["As", "8c", 0.1367, 0.5738, 0.8991]], "relaxed_in": "r²SCAN", "starting_structure": "a measured one from the Crystallography Open Database"}, "values": {"bulk_modulus_GPa": 72.7, "shear_modulus_GPa": 44.4, "young_modulus_GPa": 111, "poisson_ratio": 0.25, "elastically_stable": true, "elastic_constants_GPa": {"C11": 125, "C12": 47.8, "C13": 42.1, "C22": 146, "C23": 37.6, "C33": 130, "C44": 31.1, "C55": 57.5, "C66": 47.6}, "density_g_per_cm3": 6.0, "hydrostatic_bulk_modulus_GPa": 72.5, "bulk_modulus_bounds_GPa": [72.5, 72.8], "shear_modulus_bounds_GPa": [43.4, 45.4], "universal_anisotropy_index": 0.24, "bulk_over_shear_modulus": 1.64, "young_moduli_along_x_y_z_GPa": [102, 124, 112], "linear_compressibilities_along_x_y_z_per_TPa": [4.8, 4.0, 4.99], "longitudinal_sound_speed_km_per_s": 4.69, "transverse_sound_speed_km_per_s": 2.72, "mean_sound_speed_km_per_s": 3.02, "debye_temperature_K": 334, "minimum_lattice_thermal_conductivity_W_per_m_K": 0.78}, "ground_state": {"method": "r²SCAN", "program": "dft", "energy_above_hull_meV_per_atom": 23, "magnetic_order": "none"}, "notes_on_the_results": {"notes": ["The remaining notes are on the crystal's structure and ground state.", "At its size, the gap in r²SCAN is typically 20 to 40% too narrow, by our tests, and can be under half the real one."]}, "run_times": {"this_property": ["r²SCAN relaxation in a fixed cell for the elastic constants, 7 runs (16 atoms, 160 k-points): from 17 s (3 steps) to 57 s (4 steps) on 16 vCPUs (AMD EPYC), summing to 4.4 min."]}}